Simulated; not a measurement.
{"formula": "Y3NiAl3Ge2", "space_group": "P-62m", "property": "electron–phonon coupling and superconductivity", "method": {"name": "Harmonic phonons and their coupling to the electrons by linear response in r²SCAN, without spin–orbit coupling, and then the isotropic Eliashberg equations, with an assumed μ* of 0.13, the conventional value (arXiv:cond-mat/9604124), which we take at the phonons' root mean square energy", "program": "dft", "known_error": "In our tests on 39 superconductors it gave 0.3 to 5.5 times the measured transition temperature, and typically 1.3 times, on 20 its λ was typically 1.5 times the value inferred from experiment, and a few metals that hardly superconduct, or don't, got transitions of up to 12 K."}, "notes": ["The mesh of phonons stands for a supercell 12 Å wide. The electrons' smearing of 0.4 eV, with which the phonons were calculated, can hide a weak charge-density wave. For the sums over the Fermi surface, the phonons and their coupling were interpolated onto a much denser mesh.", "Our own script gets the gap at 0 K, which is Δ and not 2Δ, from the isotropic transition by Mitrović's fit, the coherence length from that gap, and the penetration depth from λ and the plasma energy, as means over directions for a crystal without defects."], "caution": "Some of these results are doubtful; see the notes after them.", "structure": {"cell": {"a": 6.934, "c": 4.165}, "sites": [["Y", "3f", 0.4033, 0, 0], ["Ni", "1a", 0, 0, 0], ["Al", "3g", 0.7736, 0, 0.5], ["Ge", "2d", "1/3", "2/3", 0.5]], "relaxed_in": "r²SCAN", "starting_structure": "a measured one from the Crystallography Open Database"}, "values": {"electron_phonon_coupling_lambda": 0.4, "lambda_by_the_element_that_moves": {"Y": 0.14, "Ni": 0.05, "Al": 0.13, "Ge": 0.09}, "three_lowest_branches_share_of_lambda_percent": 15, "most_strongly_coupled_share_of_the_zone_that_gives_half_of_lambda_percent": 45, "superconducting_temperature_K": 0.39, "superconducting_temperature_at_other_mu_star_K": {"0.10": 0.93, "0.16": 0.13}, "superconducting_temperature_anisotropic_K": 0.47, "superconducting_temperature_by_mcmillans_formula_K": 0.45, "superconducting_temperature_by_allen_and_dynes_formula_K": 0.46, "superconducting_gap_meV": 0.06, "london_penetration_depth_nm": 73, "coherence_length_nm": 1000, "sommerfeld_coefficient_with_phonon_enhancement_mJ_per_K2_per_mol_of_formula_units": 12, "states_of_both_spins_at_fermi_level_per_eV_per_atom": 0.42, "plasma_energy_eV": 3.2, "root_mean_square_fermi_speed_1e6_m_per_s": 0.42, "coupling_weighted_logarithmic_mean_phonon_energy_meV": 20, "coupling_weighted_root_mean_square_phonon_energy_meV": 23, "lambda_times_mean_square_phonon_energy_meV2": 220, "phonon_energy_below_which_half_of_lambda_lies_meV": 20, "highest_phonon_energy_meV": 42}, "ground_state": {"method": "r²SCAN", "program": "dft", "energy_above_hull_meV_per_atom": 0, "magnetic_order": "none"}, "notes_on_the_results": {"notes": ["The density of states is averaged over much less than 0.1 eV, and a mean over that range differs from it.", "The anisotropic transition temperature is from equations that let the gap vary over the Fermi surface, and follow the density of states away from the Fermi level. At a quarter of that temperature, the middle 90% of the states at the Fermi level have gaps of 0.047 to 0.090 meV, a spread of 64% of their mean. With a transition under 1 K, that spread is unsure, and isn't among the values.", "With an eighth of the points on the mesh for the Fermi surface, λ comes out 1% lower, and the transition within 0.1 K. The full mesh's density of states is within 3% of the converged one. The phonons' own mesh wasn't refined. At q = (0, 0, 0.5) and q = (0.5, 0, 0.5) in the reciprocal axes of the cell that is given, where a distortion would double the primitive cell, the phonons are merely interpolated, so an instability there could be missed."]}, "run_times": {"this_property": ["r²SCAN single point, 2 runs (9 atoms): 8 s (96 k-points) and 19 s (588 k-points) on 4 vCPUs (AMD EPYC).", "r²SCAN relaxation (9 atoms, 243 k-points, 3 steps): 16 s on 4 vCPUs (AMD EPYC).", "r²SCAN DFPT electron–phonon coupling with its ground state, Boltzmann resistivity and Eliashberg equations (9 atoms, 324 k-points, 12-point q-mesh, 6,144-point fine k- and q-mesh): 6.1 min on 60 vCPUs (Intel Xeon).", "Together these used 6.2 vCPU-hours."]}}